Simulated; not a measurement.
{"formula": "ZrTi2Ag", "space_group": "P4/mmm", "property": "magnetic ground state among collinear orders", "method": {"name": "r²SCAN", "program": "dft", "known_error": "On metals with no moment on V to Ni or in an f shell in our tests, it told rightly whether a magnet has a net moment or is an antiferromagnet in 4 of 7, gave moments to 7 of 18 that have no magnetic order, and made weak magnets' moments several times too large. Its competing phases and elements may have used any of our builds. Put on one zero, their energies agreed within 0.13 meV per atom in nine of ten, but about one magnetic run in fifty ended in another state."}, "notes": ["The moments are spins alone, and a site's is that within a sphere whose radius is about 0.4 of its atom's shortest bond."], "caution": "Some of these results are doubtful; see the notes after them.", "values": {"magnetic_order": "antiferromagnetic", "kind_of_order_is_decided_in_this_method": true, "net_moment_μB_per_formula_unit": 0.0, "site_moments_μB": {"Ti": [0.63, -0.63]}, "list_of_orders": [{"order": "the ground state's order (spins opposed in all of the Ti–Ti pairs at 3.04 Å)", "energy_meV_per_magnetic_atom": -1.7}, {"order": "no moments", "energy_meV_per_magnetic_atom": 0}]}, "structure": {"cell": {"a": 3.07, "c": 7.983}, "sites": [["Zr", "1a", 0, 0, 0], ["Ti", "2h", 0.5, 0.5, 0.2619], ["Ag", "1b", 0, 0, 0.5]], "relaxed_in": "r²SCAN", "starting_structure": "a calculated one from the Alexandria database"}, "ground_state": {"method": "r²SCAN", "program": "dft", "energy_above_hull_meV_per_atom": 117}, "notes_on_the_results": {"notes": ["By their coarse meshes of k-points, the list's energies can be several meV off.", "Spins are opposed in all of the Ti–Ti pairs at 3.07 Å and in none at 3.80 Å. The spins form (111) layers 1.1 Å apart, two up and two down. DFT often gives a metal weak moments that the real one lacks, so this one's may not be real.", "This is the lowest state found from nine collinear starts. The list's distances and energies, per Ti, are from rougher runs with fewer k-points, on the structure relaxed from parallel spins. With the two compared states relaxed and with the full k-points, this state lies 4.2 meV per Ti below the state without moments."]}}